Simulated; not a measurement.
{"formula": "K2Pd(NO3)4", "space_group": "P2_1/c", "property": "spin–orbit splittings at the band edges", "method": {"name": "r²SCAN with spin–orbit coupling", "program": "dft", "known_error": "In our tests on 11 semiconductors with no atom heavier than tellurium, r²SCAN's split-off energies were typically 5% under the measured ones (in Carrier and Wei, arXiv:cond-mat/0403409), while its gaps are usually too narrow, and its spin splittings have had only one test against measurement (Sakano et al., arXiv:1205.3005)."}, "notes": ["The bands, and so the gap, were made self-consistent with spin–orbit coupling, with no atom moved.", "The crystal has an inversion, which with time reversal keeps every level twofold, so no band's spins are split.", "Coordinates of k are in the reciprocal axes of the conventional cell.", "The remaining notes are on the crystal's structure and ground state.", "In our tests on compounds of Rh, Ir, Pd, Pt or Au with oxygen or a halogen, the gap in r²SCAN was typically 30 to 50% narrower than HSE06's, which may itself be too wide."], "values": {"r²SCAN_gap_without_the_coupling_eV": 2.43, "r²SCAN_gap_with_the_coupling_eV": 2.41, "valence_top_at": "zone-boundary point k = (0, 0, 0.5)", "conduction_bottom_at": "zone-boundary point k = (0.5, 0, 0)", "valence_spin_splitting_meV": 0, "valence_spin_splitting_coefficient_α_eV_Å": 0, "conduction_spin_splitting_meV": 0, "conduction_spin_splitting_coefficient_α_eV_Å": 0}, "structure": {"cell": {"a": 7.904, "b": 15.42, "c": 9.651, "beta": 90.71}, "sites": [["K", "4e", 0.2324, 0.1608, 0.4883], ["K", "4e", 0.2543, 0.5946, 0.4494], ["Pd", "4e", 0.2631, 0.6228, 0.8165], ["N", "4e", 0.0576, 0.0441, 0.7469], ["N", "4e", 0.0995, 0.7278, 0.199], ["N", "4e", 0.4267, 0.1949, 0.7884], ["N", "4e", 0.4243, 0.0384, 0.2561], ["O", "4e", 0.0182, 0.5206, 0.6493], ["O", "4e", 0.0214, 0.5902, 0.848], ["O", "4e", 0.0462, 0.6528, 0.2035], ["O", "4e", 0.069, 0.7214, 0.6041], ["O", "4e", 0.2064, 0.0274, 0.7238], ["O", "4e", 0.1939, 0.748, 0.8045], ["O", "4e", 0.2795, 0.22, 0.7732], ["O", "4e", 0.3346, 0.0009, 0.3525], ["O", "4e", 0.4473, 0.001, 0.1454], ["O", "4e", 0.4921, 0.7011, 0.603], ["O", "4e", 0.4804, 0.1107, 0.2838], ["O", "4e", 0.4944, 0.1601, 0.6789]], "relaxed_in": "r²SCAN", "starting_structure": "a measured one from the Crystallography Open Database"}, "ground_state": {"method": "r²SCAN", "program": "dft", "energy_above_hull_meV_per_atom": 0, "magnetic_order": "none"}, "notes_on_the_results": {"notes": ["Without the coupling, neither edge is a threefold level that lies clear of the other bands, so no split-off energy is given."]}, "run_times": {"this_property": ["r²SCAN+SOC single point with band energies (76 atoms, 8 k-points, with a search for the band edges over many further k-points): 70 s on 16 vCPUs (Intel Xeon)."]}}